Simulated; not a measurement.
{"formula": "MgMnIn4Se8", "space_group": "R3m", "property": "lattice thermal conductivity", "of": {"temperature_K": 600}, "method": {"name": "the phonons' Boltzmann equation with three-phonon, four-phonon and isotope scattering but none by electrons or spins, and wave-like tunnelling between branches, on forces from r²SCAN+rVV10", "program": "The DFT code, phono3py 4.13 and FourPhonon 1.3, with our own scripts for the force constants", "known_error": "In our test of r²SCAN near 300 K on 7 crystals with such strongly damped phonons, it was typically a factor of 1.4 from the measured value, and mostly too low. None of those was a metal or a magnet, or held hydrogen."}, "notes": ["The crystal is taken as perfectly ordered, and any mixing of its elements on one kind of site, as in a solid solution, would usually lower the conductivity, and greatly if their masses differ widely.", "The conductivity is a mean over directions, for the perfect lattice as it is at 0 K, whether or not that survives to this temperature.", "The force constants were fitted to the forces in 50 randomly displaced supercells, without the long-range forces of Born charges, which need a gap.", "The strongest bonds set the cubic forces' share, which says little of a loosely held atom.", "The carriers' medians are weighted by the heat that each mode carries, and that of the free path needn't be the product of the other two. These medians follow whichever modes still carry the heat, so more scattering can raise them.", "Branches are counted from the lowest at each wavevector.", "The phonons' mesh has 729 wavevectors, and a listed mode's share of the heat is that of all its equivalent wavevectors together. The modes nearest Γ also stand for the longer waves that the mesh misses, so their shares, and those of the lowest frequencies, depend on the mesh.", "Tunnelling between branches is in the conductivity, and is left out of the shares of the heat and of the medians.", "An element's sites are numbered in the order in which the structure lists them.", "The heat capacity and the diffusivity too are the vibrations' alone.", "The supercells' electrons are smeared by 0.2 eV, which weakens any anomaly that comes from the Fermi surface.", "Wavevectors q are in the reciprocal axes of the conventional cell.", "The remaining notes are on the crystal's structure and ground state.", "r²SCAN+rVV10 can give a metal moments that are too large, or that the real one lacks, and can choose the wrong order."], "caution": "Some of these results are doubtful; see the notes after them.", "values": {"conductivity_W_per_m_K": 1.5, "conductivity_by_axis_W_per_m_K": {"a": 1.5, "b": 1.5, "c": 1.5}, "isotopically_pure_conductivity_W_per_m_K": 1.5, "conductivity_in_100_nm_grains_W_per_m_K": 1.0, "conductivity_by_axis_within_one_100_nm_grain_W_per_m_K": {"a": 1.0, "b": 1.0, "c": 0.99}, "frequency_below_which_heat_is_carried_in_100_nm_grains_cm-1": {"50%": 33, "90%": 87}, "percent_of_heat_by_the_lowest_three_branches_in_100_nm_grains": 69, "lattice_thermal_diffusivity_mm2_per_s": 0.92, "isochoric_heat_capacity_MJ_per_m3_K": 1.61, "heat_carriers": {"median_free_path_nm": 49, "median_speed_km_per_s": 2.2, "median_lifetime_ps": 18, "percent_of_heat_capacity_that_carries_half_the_heat": 0.26}, "frequency_below_which_heat_is_carried_cm-1": {"50%": 24, "90%": 71}, "percent_of_heat_by_frequency_cm-1": {"0 to 10": 5, "10 to 20": 21, "20 to 30": 36, "30 to 40": 15, "40 to 50": 7, "50 to 60": 4, "60 to 70": 2, "70 to 80": 2, "80 to 90": 2, "90 to 100": 1, "over 100": 5}, "percent_of_heat_by_branch": {"1": 22, "2": 36, "3": 23, "4": 1, "5": 2, "6": 6, "7 to 42": 12}, "modes_that_carry_the_most_heat": [{"branch": 3, "at": "q = (1/9, 0, 0)", "equivalent_wavevectors": 6, "frequency_cm-1": 23, "speed_km_per_s": 4.4, "lifetime_ps": 42, "percent_of_heat": 10.6}, {"branch": 2, "at": "q = (1/9, 0, 0)", "equivalent_wavevectors": 6, "frequency_cm-1": 11, "speed_km_per_s": 2.3, "lifetime_ps": 97, "percent_of_heat": 6.7}, {"branch": 2, "at": "q = (1/9, 0, 1/3)", "equivalent_wavevectors": 6, "frequency_cm-1": 18, "speed_km_per_s": 2.4, "lifetime_ps": 61, "percent_of_heat": 4.5}, {"branch": 3, "at": "q = (0, 0, 1/3)", "equivalent_wavevectors": 2, "frequency_cm-1": 24, "speed_km_per_s": 4.2, "lifetime_ps": 46, "percent_of_heat": 4.4}, {"branch": 2, "at": "q = (0, 1/9, 1/3)", "equivalent_wavevectors": 6, "frequency_cm-1": 18, "speed_km_per_s": 2.2, "lifetime_ps": 58, "percent_of_heat": 3.6}, {"branch": 1, "at": "q = (0, 1/9, 1/3)", "equivalent_wavevectors": 6, "frequency_cm-1": 17, "speed_km_per_s": 2.5, "lifetime_ps": 46, "percent_of_heat": 3.5}, {"branch": 3, "at": "q = (1/9, 0, 1/3)", "equivalent_wavevectors": 6, "frequency_cm-1": 33, "speed_km_per_s": 4.0, "lifetime_ps": 18, "percent_of_heat": 3.5}, {"branch": 1, "at": "q = (1/9, 0, 0)", "equivalent_wavevectors": 6, "frequency_cm-1": 9, "speed_km_per_s": 1.8, "lifetime_ps": 66, "percent_of_heat": 2.9}], "heat_capacity_weighted_anharmonic_linewidth_percent_of_frequency": 6.6, "cubic_forces_at_classical_thermal_displacements_percent_of_harmonic": 29, "four_phonon_percent_of_heat_carrying_phonons_scattering": 15, "tunnelling_percent_of_conductivity": 18}, "structure": {"cell": {"a": 7.992, "c": 19.365}, "sites": [["Mg", "3a", 0, 0, 0], ["Mn", "3a", 0, 0, 0.3754], ["In", "3a", 0, 0, 0.7613], ["In", "9b", 0.1622, 0.8378, 0.2149], ["Se", "3a", 0, 0, 0.1343], ["Se", "3a", 0, 0, 0.6241], ["Se", "9b", 0.1516, 0.8484, 0.4642], ["Se", "9b", 0.1771, 0.8229, 0.9624]], "relaxed_in": "r²SCAN+rVV10", "starting_structure": "a calculated one from the Alexandria database"}, "ground_state": {"method": "r²SCAN+rVV10", "program": "dft", "energy_above_hull_meV_per_atom": 15, "magnetic_order": "antiferromagnetic"}, "notes_on_the_results": {"notes": ["The forces are those of the antiferromagnetic state that was calculated, at 0 K. Its spins then have less symmetry than the crystal, so the fit averages the force constants over their domains, and misses the harmonic forces by 1.3%. Heat that the spins carry is left out, and so is their scattering of phonons. That scattering would lower the lattice's part, above all where the spins are disordered.", "In r²SCAN+rVV10 the crystal has no gap, or one of under 0.1 eV. Heat that electrons carry, which is most of a good metal's, is left out, and so is their scattering of phonons. In our test, InAs, InSb and black phosphorus, whose calculated gaps are under 0.1 eV, came within 13% of their measured conductivities. Cu, TiC and θ-TaN came within 15% of the lattice's part in published calculations that have that scattering, but W was 4 times as high. Al was about 2 to 3.5 times as high as published even without it. TiN, HfN, TaC and NbC, which were checked for their high values, were 4 to 9 times as high as published lattice parts.", "The conductivity would be 15% higher without four-phonon scattering, and unchanged in the relaxation-time approximation.", "Our own correction for the longest sound waves, which phono3py's mesh samples poorly, gives 15% of the conductivity.", "The grains' walls are taken to scatter every phonon. The conductivity in grains includes 0.26 W/(m K) of tunnelling, which was calculated again with the walls' scattering added to the modes' widths. The values by axis within one grain include tunnelling.", "Tunnelling isn't calculated again for the mean values without four-phonon scattering and with one isotope of each element, but is held at 0.26 W/(m K).", "By the fitted force constants, the lowest optical mode at Γ is 41 cm⁻¹, moving the atoms mostly perpendicular to c, with 70% of its kinetic energy on In (70% on In2) and 30% on Se (22% on Se4); and the lowest mode of the waves that double the cell, at q = (0, 0, 3/2), is 32 cm⁻¹, moving the atoms mostly perpendicular to c, with 52% of its kinetic energy on In (47% on In2) and 46% on Se (14% on Se4 and 13% on Se3). Under 40 cm⁻¹ the fit can be off by tens of cm⁻¹, and can hide a weak instability. A mode can be low because its atoms are heavy, so these shares needn't show which atom is held most loosely.", "At 600 K its phonons are strongly damped. Heat then also shifts their frequencies, which is left out, and can change the value by a third or more.", "A separate calculation of its harmonic spectrum, by frozen waves, found no imaginary mode at its own wavevectors.", "The remaining notes are on the crystal's structure and ground state.", "The ground state's bands, in r²SCAN+rVV10, touch or overlap only slightly, and that functional can close a real gap."]}, "run_times": {"this_property": ["Drawing of randomly displaced supercells: 2 s on 4 vCPUs (Intel Xeon).", "r²SCAN+rVV10 single point, 54 runs (spin-polarised): from 1.7 min (84 atoms, 12 k-points) to 8.5 min (140 atoms, 20 k-points) on 16 vCPUs (AMD EPYC), summing to 3.2 h.", "phono3py and FourPhonon, phonon Boltzmann transport with three-phonon scattering and randomly sampled four-phonon processes, after a fit of force constants to given forces (14 atoms, 729 three-phonon q-points): 7.0 min on 16 vCPUs (AMD EPYC).", "Together these used 53 vCPU-hours."]}}